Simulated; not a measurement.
{"material": "amorphous SiO₂/largely crystalline HfO₂ with an oxide layer of 75% Sr and 25% Sn", "family": "dipole layers between amorphous silica and largely crystalline hafnia", "design": {"dopant": "Sr", "codopant": "Sn", "share": 25}, "added_cations_1e14_per_cm2": {"Sn": 1.81, "Sr": 5.44}, "method": "Learned potentials made this structure. NEP89 quenched the two films, and PET-MAD relaxed them, and then, with every mass set to 25 u, melted the middle of the stack at 5000 K, held it at 3200 K for 4.5 ps, cooled it to 1400 K in 9 ps and then to 100 K, and relaxed it. r²SCAN at 500 eV (PAW, Γ point, dipole correction) then relaxed it for up to 12 steps, towards 0.12 eV/Å. Atoms tagged 0 stayed where the potentials put them, and those tagged 2 moved as one body. The undoped stacks' and crystalline oxides' values were calculated beforehand in the DFT code, with the same PAW files. A threshold shift is the vacuum step of a blank, which is the same stack with a layer of HfO₂, less this stack's.", "check_against_measurements": "This method missed its check: for six elements, differences between mean shifts were 0.32 V off, where 0.25 was allowed and predicting no change gives 0.44. That supports a large change's direction, and not its size. The other quantities are unchecked. No measured shift was compared for Sn. Measured with Sr alone, in other stacks: the most negative of five caps of unknown dose (Kirsch et al., Applied Physics Letters, 2008), whose shifts were 0.25 to 0.6 V in size (Sivasubramani et al., VLSI Symposium 2007).", "limits": "There is no silicon channel, gate metal or fixed charge, and the layer was put at the interface by hand. The potentials have no explicit long-range electrostatics. PET-MAD's energies favour large dipoles more than r²SCAN's do, so it probably exaggerates differences between layers. The slab's free faces can set its gap. The melt's height is fixed by an assumed volume for each oxide, which the added thickness mostly repeats.", "note": "This is one small glass. Its step scatters from glass to glass by 0.6 to 1.2 V, depending on the layer, so only the mean of many is a prediction. A state's shares are as the DFT code divides it among the atoms, and another division would give other shares.", "zero_of_the_shifts": "The blank only adds HfO₂ to HfO₂, which should shift nothing, yet its vacuum step lies 0.26 ± 0.05 V from that of the stack with no layer, for an unknown cause. So the zero of these shifts is unsure by about that much, and those from the blank were mostly more negative than the measured ones.", "threshold_shift_of_all_cells_V": {"mean": -0.89, "standard_error": 0.088, "cells": 121, "mean_from_the_stack_with_no_layer": -0.623}, "r2SCAN": {"vacuum_step_hafnia_less_silica_eV": 0.186, "slab_gap_eV": 3.675, "highest_filled_state_shares": {"Si": 0.0, "O": 0.96, "Hf": 0.03, "Sr": 0.0, "Sn": 0.0}, "lowest_empty_state_shares": {"Si": 0.18, "O": 0.66, "Hf": 0.03, "Sr": 0.08, "Sn": 0.06}, "threshold_shift_V": -2.099, "largest_force_left_eV_per_angstrom": 0.069, "dopants": {"Sn": {"effective_coordination_number": 5.42, "oxygen_bond_angstrom": 2.037, "share_of_its_oxygens_on_Si": 0.4, "share_of_its_oxygens_on_Hf": 0.6}, "Sr": {"effective_coordination_number": 5.51, "oxygen_bond_angstrom": 2.54, "share_of_its_oxygens_on_Si": 0.7, "share_of_its_oxygens_on_Hf": 0.41}}, "Si_O_Si_bridges": 41, "oxygens_on_one_Si": 14, "O_O_bonds": 0}, "structure_from_the_learned_potentials": {"cell_angstrom": [10.5, 10.5, 29.0], "elements": "Si Si O O O O Si Si O Si Si Si O O Si O O O O O Si Si Si O Si Si O O Si Si O Si O O O O O Si Si O O O O O O O O O O O Si O Si O O O Si O O O Si O O O O O O O O Si Si O O O O O O O O Hf Hf O Hf Hf O O Hf O O Hf Hf O O O Hf O O O O O O O Hf O O Hf Hf Hf Hf O O Hf Hf O O O Hf Hf O O O O O O Hf O O Hf Hf O O O O Hf O O Hf O O O Hf O Hf O Sr Sn O Sr Sr O Sr O O O Sr O O Sr O Sn O O", "tags": "010100010111011111010101011000001110111100011011101101011010000110011010122222112222222112211212121211111112222112212221112122121212211111221111111111111111111111", "positions_angstrom": [[0.085, 1.847, 6.258], [1.022, 8.128, 9.296], [5.733, 1.923, 8.92], [9.915, 1.746, 12.679], [9.48, 2.924, 5.626], [9.494, 8.159, 6.198], [8.336, 3.964, 6.253], [0.542, 9.371, 11.969], [6.788, 7.422, 5.968], [3.042, 2.847, 11.463], [7.024, 1.708, 9.942], [6.876, 9.677, 14.397], [6.843, 3.628, 5.679], [3.444, 3.977, 12.559], [2.853, 5.188, 13.538], [7.896, 4.333, 14.848], [2.796, 4.65, 15.092], [9.608, 9.91, 11.379], [8.656, 5.58, 6.149], [4.902, 6.948, 16.376], [0.212, 9.227, 6.549], [10.322, 2.976, 11.724], [4.4, 2.756, 8.525], [9.192, 6.285, 13.784], [8.275, 7.118, 6.63], [8.625, 7.045, 9.746], [1.47, 9.06, 10.596], [4.267, 8.167, 5.186], [3.259, 9.254, 5.937], [3.869, 7.798, 8.305], [1.657, 8.867, 5.825], [5.261, 3.991, 5.94], [7.111, 5.103, 12.529], [8.245, 5.566, 10.246], [0.293, 7.99, 12.74], [4.216, 2.88, 5.315], [1.357, 5.671, 13.108], [0.277, 6.722, 13.731], [4.568, 8.366, 15.685], [3.536, 3.075, 9.86], [1.594, 2.156, 5.709], [10.28, 0.24, 6.062], [2.362, 7.375, 8.733], [4.567, 8.281, 9.669], [5.568, 8.619, 14.378], [8.092, 7.309, 8.25], [8.332, 1.47, 9.044], [3.644, 1.412, 11.837], [7.118, 3.095, 10.782], [3.715, 9.208, 7.507], [6.951, 4.742, 10.898], [7.836, 8.19, 10.629], [5.203, 6.975, 5.865], [9.598, 4.194, 12.512], [8.313, 3.641, 7.834], [7.483, 9.286, 12.899], [8.016, 9.625, 11.424], [0.012, 2.103, 7.859], [10.266, 7.206, 9.742], [4.516, 6.73, 7.305], [3.172, 1.799, 5.986], [5.078, 5.465, 5.24], [3.427, 1.845, 7.597], [1.423, 2.947, 11.487], [9.842, 3.205, 10.163], [3.462, 0.288, 5.429], [4.916, 3.97, 7.552], [4.013, 6.276, 13.459], [6.999, 0.307, 10.822], [9.313, 2.744, 8.727], [8.464, 4.86, 13.444], [0.502, 9.185, 8.167], [6.347, 0.67, 14.464], [4.438, 4.294, 22.001], [1.962, 2.538, 23.759], [4.771, 6.044, 23.812], [10.021, 2.536, 23.813], [1.962, 6.041, 23.759], [2.219, 9.376, 17.998], [2.695, 3.206, 16.459], [3.328, 9.54, 22.286], [7.211, 9.542, 23.757], [5.916, 7.79, 23.387], [0.664, 4.286, 23.388], [4.438, 0.792, 22.002], [1.911, 7.791, 21.8], [0.664, 7.787, 23.387], [0.555, 6.354, 19.581], [8.063, 0.958, 17.914], [0.667, 0.787, 23.388], [8.579, 9.539, 22.285], [9.326, 1.335, 15.641], [5.78, 6.012, 19.804], [9.691, 0.788, 22.001], [4.14, 10.089, 18.42], [7.161, 7.787, 21.8], [0.874, 2.624, 19.869], [1.962, 9.539, 23.759], [2.373, 6.843, 17.708], [7.212, 6.042, 23.76], [5.986, 4.829, 17.597], [3.085, 9.651, 20.251], [7.035, 4.408, 19.375], [6.094, 2.596, 19.418], [8.62, 2.493, 20.156], [2.182, 7.829, 19.566], [1.616, 4.584, 19.425], [3.327, 6.043, 22.286], [5.914, 0.79, 23.388], [4.77, 9.54, 23.812], [7.209, 2.539, 23.757], [6.451, 7.966, 19.776], [9.275, 10.109, 16.812], [10.022, 6.037, 23.81], [1.911, 4.29, 21.802], [4.479, 2.656, 15.91], [8.578, 2.537, 22.287], [8.578, 6.038, 22.285], [4.768, 2.543, 23.814], [8.308, 9.399, 20.206], [4.49, 7.986, 18.914], [7.925, 9.253, 15.556], [9.688, 4.286, 22.002], [8.474, 4.029, 17.968], [3.328, 2.542, 22.285], [7.161, 0.789, 21.801], [3.06, 1.277, 18.592], [5.913, 4.291, 23.389], [9.834, 2.582, 18.452], [7.158, 4.291, 21.803], [8.418, 6.118, 20.197], [1.911, 0.792, 21.801], [9.689, 7.789, 21.998], [9.509, 7.797, 19.495], [10.106, 8.245, 17.53], [0.55, 9.109, 19.959], [7.176, 0.999, 19.705], [3.088, 5.998, 20.133], [4.44, 7.792, 21.999], [10.021, 9.537, 23.812], [1.482, 0.506, 19.605], [0.757, 3.831, 17.643], [4.407, 5.994, 18.222], [7.706, 7.728, 18.309], [5.412, 4.949, 15.04], [1.49, 8.246, 16.45], [0.078, 0.709, 18.166], [3.894, 0.716, 14.304], [7.005, 2.342, 16.174], [0.538, 6.912, 15.302], [3.6, 10.497, 9.898], [3.237, 4.263, 18.217], [3.037, 8.579, 15.185], [5.599, 5.354, 10.425], [8.8, 6.135, 16.548], [1.325, 10.387, 12.923], [0.408, 9.8, 15.578], [5.35, 7.27, 11.782], [1.842, 1.89, 15.165], [0.295, 0.977, 14.348], [4.836, 9.711, 16.597], [5.826, 10.01, 19.54]]}, "structure_after_r2SCAN": {"cell_angstrom": [10.5, 10.5, 29.0], "elements": "Si Si O O O O Si Si O Si Si Si O O Si O O O O O Si Si Si O Si Si O O Si Si O Si O O O O O Si Si O O O O O O O O O O O Si O Si O O O Si O O O Si O O O O O O O O Si Si O O O O O O O O Hf Hf O Hf Hf O O Hf O O Hf Hf O O O Hf O O O O O O O Hf O O Hf Hf Hf Hf O O Hf Hf O O O Hf Hf O O O O O O Hf O O Hf Hf O O O O Hf O O Hf O O O Hf O Hf O Sr Sn O Sr Sr O Sr O O O Sr O O Sr O Sn O O", "tags": "010100010111011111010101011000001110111100011011101101011010000110011010122222112222222112211212121211111112222112212221112122121212211111221111111111111111111111", "positions_angstrom": [[0.085, 1.847, 6.258], [1.049, 8.144, 9.282], [5.733, 1.923, 8.92], [9.912, 1.767, 12.558], [9.48, 2.924, 5.626], [9.494, 8.159, 6.198], [8.336, 3.964, 6.253], [0.634, 9.529, 11.808], [6.788, 7.422, 5.968], [3.09, 2.939, 11.398], [7.032, 1.705, 9.924], [7.041, 9.867, 14.202], [6.843, 3.628, 5.679], [3.492, 4.088, 12.452], [2.92, 5.308, 13.433], [8.017, 4.555, 14.718], [2.92, 4.755, 14.961], [9.729, 9.998, 11.084], [8.656, 5.58, 6.149], [5.067, 7.155, 16.046], [0.212, 9.227, 6.549], [10.369, 3.014, 11.659], [4.4, 2.756, 8.525], [9.269, 6.458, 13.5], [8.275, 7.118, 6.63], [8.677, 7.043, 9.725], [1.583, 9.114, 10.498], [4.267, 8.167, 5.186], [3.259, 9.254, 5.937], [3.869, 7.798, 8.305], [1.657, 8.867, 5.825], [5.261, 3.991, 5.94], [7.165, 5.159, 12.411], [8.31, 5.551, 10.18], [0.385, 8.18, 12.617], [4.216, 2.88, 5.315], [1.435, 5.805, 12.945], [0.36, 6.869, 13.542], [4.689, 8.537, 15.323], [3.512, 3.171, 9.794], [1.594, 2.156, 5.709], [10.28, 0.24, 6.062], [2.362, 7.375, 8.733], [4.601, 8.283, 9.641], [5.718, 8.814, 14.038], [8.092, 7.309, 8.25], [8.34, 1.47, 9.024], [3.783, 1.534, 11.732], [7.158, 3.093, 10.753], [3.715, 9.208, 7.507], [6.993, 4.742, 10.801], [7.915, 8.195, 10.615], [5.203, 6.975, 5.865], [9.69, 4.247, 12.452], [8.313, 3.641, 7.834], [7.847, 9.435, 12.839], [8.158, 9.679, 11.305], [0.012, 2.103, 7.859], [10.312, 7.206, 9.734], [4.516, 6.73, 7.305], [3.172, 1.799, 5.986], [5.078, 5.465, 5.24], [3.427, 1.845, 7.597], [1.47, 2.964, 11.464], [9.881, 3.25, 10.115], [3.462, 0.288, 5.429], [4.916, 3.97, 7.552], [4.075, 6.4, 13.292], [7.023, 0.279, 10.753], [9.313, 2.744, 8.727], [8.556, 5.006, 13.292], [0.502, 9.185, 8.167], [6.535, 0.867, 14.172], [4.699, 4.615, 21.647], [2.223, 2.86, 23.404], [5.032, 6.365, 23.458], [10.281, 2.857, 23.459], [2.223, 6.362, 23.405], [2.41, 9.611, 17.64], [2.909, 3.254, 16.377], [3.589, 9.862, 21.931], [7.472, 9.863, 23.403], [6.177, 8.111, 23.033], [0.925, 4.607, 23.034], [4.699, 1.113, 21.647], [2.171, 8.112, 21.446], [0.924, 8.108, 23.033], [0.794, 6.678, 19.308], [8.222, 1.232, 17.622], [0.927, 1.108, 23.034], [8.84, 9.86, 21.931], [9.516, 1.541, 15.45], [6.016, 6.344, 19.491], [9.951, 1.109, 21.646], [4.311, 10.366, 18.02], [7.422, 8.108, 21.446], [1.092, 2.889, 19.549], [2.223, 9.86, 23.404], [2.563, 7.062, 17.41], [7.473, 6.363, 23.406], [6.21, 5.127, 17.303], [3.315, 10.013, 19.87], [7.271, 4.721, 19.08], [6.276, 2.937, 19.146], [8.831, 2.804, 19.817], [2.398, 8.13, 19.242], [1.828, 4.899, 19.12], [3.588, 6.364, 21.932], [6.174, 1.111, 23.034], [5.031, 9.861, 23.458], [7.469, 2.86, 23.403], [6.623, 8.316, 19.452], [9.412, 10.325, 16.615], [10.282, 6.358, 23.456], [2.172, 4.611, 21.448], [4.69, 2.805, 15.701], [8.838, 2.858, 21.932], [8.839, 6.359, 21.931], [5.029, 2.864, 23.459], [8.525, 9.728, 19.859], [4.681, 8.295, 18.558], [7.99, 9.457, 15.44], [9.949, 4.607, 21.647], [8.689, 4.32, 17.664], [3.589, 2.863, 21.931], [7.421, 1.11, 21.447], [3.168, 1.581, 18.04], [6.174, 4.612, 23.035], [10.038, 2.866, 18.126], [7.419, 4.612, 21.448], [8.676, 6.388, 19.846], [2.172, 1.113, 21.446], [9.95, 8.11, 21.644], [9.722, 8.09, 19.218], [10.297, 8.485, 17.276], [0.777, 9.427, 19.654], [7.34, 1.333, 19.392], [3.331, 6.312, 19.801], [4.7, 8.113, 21.645], [10.281, 9.858, 23.458], [1.667, 0.803, 19.281], [0.991, 4.088, 17.362], [4.618, 6.265, 17.934], [7.887, 8.059, 18.018], [5.503, 5.069, 14.832], [1.636, 8.418, 16.157], [0.232, 0.962, 17.888], [4.099, 0.932, 14.119], [7.209, 2.535, 15.872], [0.6, 7.055, 15.111], [3.678, 10.502, 9.923], [3.477, 4.508, 17.989], [3.153, 8.737, 14.838], [5.653, 5.338, 10.289], [8.814, 6.443, 16.303], [1.448, 10.583, 12.674], [0.501, 9.942, 15.304], [5.468, 7.292, 11.66], [2.023, 2.028, 14.982], [0.477, 1.129, 14.17], [4.965, 9.903, 16.206], [6.001, 10.355, 19.137]]}, "run_times": ["melt and quench of 2 cells with the learned potential PET-MAD, 64 runs (162 atoms): 2,131 to 4,715 s each on 4 vCPUs (AMD EPYC, Intel Xeon).", "r²SCAN relaxation, 127 runs (162 atoms): 116 to 2,075 s each on 16 vCPUs (AMD EPYC, Intel Xeon).", "HSE06 single point, 3 runs (162 atoms): 518 to 958 s each on 16 vCPUs (AMD EPYC)."]}